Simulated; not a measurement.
{"film": "amorphous SiO₂ with one OH group to six Si", "guest": "Ga", "charge": "+1", "method": "Plane-wave PAW DFT in our DFT code, at Γ, in fixed periodic cells with one added atom of the guest. Many starts were proposed by a learned potential, and r²SCAN found every structure here, with a cutoff of 330 eV, coarse grids and a held total spin. Energies are single points at those structures, with a free spin and the program's search for lower electronic states, in r²SCAN, r²SCAN+rVV10 and PBEsol at 570 eV, and in HSE06 and DD-PBE0 at 510 eV. (The cutoffs are smooth, and the program's warnings quote their upper ends, 10% higher.) Another method may prefer another site, spin or path than r²SCAN's. DD-PBE0 is PBE0 with 1/ε∞ of exact exchange, here 0.47. A full shell with a wide gap was tested for a magnetic state only in r²SCAN. There is no spin–orbit coupling, and no thermal or zero-point term. A cell's highest filled and lowest empty Kohn–Sham levels are given where they lie at the guest, shifted for its images, which can put them outside the gap.", "cells": "The film is modelled by 5 periodic cells, with no surface, which were chosen from 12 for a low energy and a wide gap. Each was built from chosen groups, with no dangling bond, by Wooten, Winer and Weaire's bond switching on our own rough springs, at a chosen 2.15 g/cm³, so its chemistry is assumed, and a deposited film has more defects. The learned potential PET-MAD-S 1.6 then relaxed each, with or without a brief anneal, and kept whichever of 60 or more local disturbances lowered it, and r²SCAN+rVV10 relaxed it to zero stress. This record uses 3 of them.", "check_against_measurements": "This film and charge haven't been checked. In the method's main check, which it missed, singly charged ions' barriers in SiO₂ and As₂Se₃ were about a quarter too low. Six looser comparisons were from 56% too low to 31% too high, and four disputed or doubtful measurements were missed by factors of 2 to 9.", "known_errors": "Cells' barriers scatter by a median 21% of their mean. A missed chain leaves a barrier too high, and a missed site too low. Searched twice as hard from another seed, 11 barriers under 2.8 eV moved by a mean of 7% (37% at worst). Higher ones are usually too high: 11 moved by a mean of 12% (39% at worst), mostly downwards. The RPA, at r²SCAN's structures, differed from 113 full shells' barriers by a mean of 4%, and VASP's r²SCAN from 14 barriers by 1%. In cells four times as large, 9 barriers at charge +1 moved by a mean of 1.4%, and 3 other saddles weren't found again. Real films have rarer and deeper traps, and other defects, than a few small cells do.", "film_alone": {"atoms_in_a_cell": {"Si": 36, "O": 75, "H": 6}, "density_g_per_cm3": 2.2, "r²SCAN_permittivity_at_Γ_as_a_median_of_three_cells": {"static": 3.94, "optical": 2.13}, "gap_at_Γ_eV": {"r²SCAN": 6.36, "r²SCAN+rVV10": 6.23, "PBEsol": 5.64, "HSE06": 7.5, "DD-PBE0": 10.59}}, "definitions": "A cell's barrier is the highest top on the lowest chain of hops found that takes the guest from its lowest site to a site at least 10 Å away, and counts from the lowest site. The search, in r²SCAN, pulled the guest from the low sites in many directions, ran elastic bands between some of them, converged the saddles that mattered, and relaxed to both sides of each. The other methods were run only at the first site and r²SCAN's one or two highest tops, so they can miss their own highest. It's that atom's own barrier, with no field and no other defect. The charge is the whole cell's, and the barrier has no correction for its images. The film's strain energy is that of its atoms as they stand, with the guest taken away, over the untouched film. Its lasting change compares the last site with the first, each emptied and relaxed. Two of the film's atoms count as bonded up to 0.33 Å over their covalent radii's sum, unless both are Si, Ge, B or P and they share two or more N, O or C neighbours. A bond is listed as broken or made only if their distance also changes by over 0.5 Å, and a metal's contacts with metals, Si or Ge aren't listed.", "this_charge's_mean_energy_over_the_stablest_at_mid-gap_eV": {"r²SCAN": 0.0, "HSE06": 0.0}, "mean_barrier_eV": {"r²SCAN": 1.08, "r²SCAN+rVV10": 1.06, "PBEsol": 0.92, "HSE06": 1.14, "DD-PBE0": 1.26}, "methods_spread_percent_of_r²SCAN's": 31, "methods_agree_on_the_cells'_order": true, "rates": {"about": "log₁₀ of the rate a second of such a move, from each method's mean barrier, with an assumed prefactor of 10¹³ a second, no field, and the film and the charge unchanged. An error of 0.2 eV is 1.5 powers of ten at 400 °C.", "100 °C": {"r²SCAN": -1.6, "r²SCAN+rVV10": -1.3, "PBEsol": 0.6, "HSE06": -2.4, "DD-PBE0": -4.0, "r²SCAN's_slowest_and_fastest_cells": [-8.6, 6.8]}, "400 °C": {"r²SCAN": 4.9, "r²SCAN+rVV10": 5.1, "PBEsol": 6.1, "HSE06": 4.5, "DD-PBE0": 3.6, "r²SCAN's_slowest_and_fastest_cells": [1.0, 9.5]}}, "by_cell": {"cell 1": {"search": "4 paths that a learned potential proposed, 184 pulls (14 of them drawing together atoms of the film that had lost a bond) and 18 bands met 82 sites and 12 converged saddles, in 7,591 force calls, of which the last 3,821 gained little or nothing.", "barrier_eV": {"r²SCAN": 1.6, "r²SCAN+rVV10": 1.59, "PBEsol": 1.23, "HSE06": 1.64, "DD-PBE0": 2.0}, "r²SCAN": {"lowest_site": {"film's_bonds_changed": {"broken": {"O–H": 1}}, "neighbours_Å": "H 1.51, O 1.79, O 2.06, O 2.17, O 2.17", "guest's_Bader_charge_e": 1.72, "cell's_moment_μB": 0, "film's_strain_energy_eV": 6.6, "atoms_within_3.6_Å_of_the_guest_xyz": "H -0.09 0.80 -1.28; O -0.25 -1.71 0.45; O 2.06 -0.01 0.10; O 0.27 1.37 1.67; O -2.04 0.44 0.59; H 2.46 0.76 -0.35; H -2.14 1.41 0.74; Si -1.60 -2.50 0.83; O -0.15 -0.81 3.08; Si 0.02 2.97 1.26; Si 0.40 0.68 3.20; Si -3.31 -0.39 -0.08; Si 3.18 -1.17 0.58; O -2.85 -1.93 -0.05; O 1.08 3.31 0.12; O -1.52 3.07 0.73"}, "highest_top": {"distance_from_the_lowest_site_Å": 1.3, "film's_bonds_changed_since_then": {"made": {"O–H": 1}}, "neighbours_Å": "H 1.77, O 1.84, O 2.10, O 2.44", "guest's_Bader_charge_e": 1.1, "cell's_moment_μB": 0, "highest_filled_level": {"over_the_film's_valence_edge_eV": 0.51, "share_on_the_guest": 0.33}, "lowest_empty_level": {"over_the_film's_valence_edge_eV": 4.6, "share_on_the_guest": 0.37}, "film's_strain_energy_eV": 4.65, "atoms_within_3.6_Å_of_the_guest_xyz": "H -1.28 1.14 0.44; O -0.44 -1.32 1.21; O 1.77 0.65 0.92; O 1.15 -1.67 -1.36; H 1.47 1.39 1.47; O -2.16 1.35 1.32; Si -1.89 -1.79 1.68; O -1.34 -2.42 -1.72; Si 0.14 -3.00 -1.49; O -3.09 -1.04 0.85; Si 3.04 -0.28 1.50; O 3.04 -1.49 0.44; Si 2.81 -1.64 -1.17; H -2.11 2.33 1.55"}, "hops": [{"top_eV": 1.6, "neighbours_at_the_top_Å": "H 1.77, O 1.84, O 2.10, O 2.44", "next_site_eV": 0.06, "neighbours_there_Å": "O 2.35, O 2.35", "guest_moves_Å": 1.5, "film's_largest_move_Å": 3.3, "lesser_sites_passed": 3}, {"top_eV": 0.78, "neighbours_at_the_top_Å": "none (the nearest is O at 2.52)", "next_site_eV": 0.56, "neighbours_there_Å": "O 2.35", "guest_moves_Å": 8.4, "film's_largest_move_Å": 0.9, "lesser_sites_passed": 2}, {"top_eV": 0.72, "neighbours_at_the_top_Å": "O 2.22", "next_site_eV": 0.58, "neighbours_there_Å": "O 2.38", "guest_moves_Å": 3.0, "film's_largest_move_Å": 0.4}], "film's_bonds_changed_at_the_end": {"made": {"O–H": 1}}, "lasting_change_in_the_film_eV": -0.1}}, "cell 2": {"search": "255 pulls and 10 bands met 66 sites and 28 converged saddles, in 6,995 force calls, of which the last 3,647 gained little or nothing.", "barrier_eV": {"r²SCAN": 0.46, "r²SCAN+rVV10": 0.43, "PBEsol": 0.49, "HSE06": 0.54, "DD-PBE0": 0.51}, "r²SCAN": {"lowest_site": {"film's_bonds_changed": "none", "neighbours_Å": "O 2.34", "guest's_Bader_charge_e": 0.89, "cell's_moment_μB": 0, "highest_filled_level": {"over_the_film's_valence_edge_eV": -0.47, "share_on_the_guest": 0.54}, "lowest_empty_level": {"over_the_film's_valence_edge_eV": 5.3, "share_on_the_guest": 0.59}, "film's_strain_energy_eV": 0.47, "atoms_within_3.6_Å_of_the_guest_xyz": "O 0.61 -0.49 -2.20; H -0.21 -0.17 -2.63; O -2.24 -1.43 -0.98; O -2.01 1.78 -0.89; O -0.35 -1.24 2.60; O 0.03 -2.92 0.57; O -1.64 2.31 1.55; H -2.78 -1.99 -0.42; O 2.82 1.85 1.02; O -1.96 0.18 -2.94; Si -0.19 -2.83 2.18"}, "highest_top": {"distance_from_the_lowest_site_Å": 11.2, "film's_bonds_changed_since_then": "none", "neighbours_Å": "O 2.19", "guest's_Bader_charge_e": 0.88, "cell's_moment_μB": 0, "highest_filled_level": {"over_the_film's_valence_edge_eV": -0.15, "share_on_the_guest": 0.56}, "lowest_empty_level": {"over_the_film's_valence_edge_eV": 4.84, "share_on_the_guest": 0.67}, "film's_strain_energy_eV": 0.6, "atoms_within_3.6_Å_of_the_guest_xyz": "O 1.85 -0.18 -1.16; O -2.06 0.33 1.58; O -0.06 -0.19 -2.79; O -0.10 -0.90 2.69; H 2.78 -0.20 -0.88; Si 1.53 0.08 -2.77; O -2.92 1.04 -0.72; O -0.36 3.18 0.83; Si -1.57 -0.30 2.99; Si -3.38 0.26 0.62; O 1.72 2.94 -0.78; O -0.40 2.70 -2.34"}, "hops": [{"top_eV": 0.36, "neighbours_at_the_top_Å": "O 2.32", "next_site_eV": 0.26, "neighbours_there_Å": "none (the nearest is O at 2.58)", "guest_moves_Å": 3.8, "film's_largest_move_Å": 1.9, "lesser_sites_passed": 2}, {"top_eV": 0.33, "neighbours_at_the_top_Å": "none (the nearest is O at 2.50)", "next_site_eV": 0.24, "neighbours_there_Å": "O 2.45", "guest_moves_Å": 0.1, "film's_largest_move_Å": 1.5}, {"top_eV": 0.38, "neighbours_at_the_top_Å": "none (the nearest is O at 2.52)", "next_site_eV": 0.24, "neighbours_there_Å": "O 2.48", "guest_moves_Å": 2.8, "film's_largest_move_Å": 1.7}, {"top_eV": 0.41, "neighbours_at_the_top_Å": "O 2.17", "next_site_eV": 0.11, "neighbours_there_Å": "O 2.21", "guest_moves_Å": 4.1, "film's_largest_move_Å": 1.6, "lesser_sites_passed": 3}, {"top_eV": 0.16, "neighbours_at_the_top_Å": "O 2.42", "next_site_eV": 0.06, "neighbours_there_Å": "O 2.23", "guest_moves_Å": 3.2, "film's_largest_move_Å": 1.1, "lesser_sites_passed": 1}, {"top_eV": 0.46, "neighbours_at_the_top_Å": "O 2.19", "next_site_eV": 0.3, "neighbours_there_Å": "O 2.22", "guest_moves_Å": 3.1, "film's_largest_move_Å": 0.5}], "film's_bonds_changed_at_the_end": "none", "lasting_change_in_the_film_eV": -0.06}}, "cell 3": {"search": "285 pulls and 7 bands met 72 sites and 26 converged saddles, in 10,427 force calls, of which the last 4,072 gained little or nothing.", "barrier_eV": {"r²SCAN": 1.18, "r²SCAN+rVV10": 1.16, "PBEsol": 1.05, "HSE06": 1.24, "DD-PBE0": 1.28}, "r²SCAN": {"lowest_site": {"film's_bonds_changed": "none", "neighbours_Å": "O 2.33, O 2.46", "guest's_Bader_charge_e": 0.87, "cell's_moment_μB": 0, "highest_filled_level": {"over_the_film's_valence_edge_eV": -0.2, "share_on_the_guest": 0.59}, "lowest_empty_level": {"over_the_film's_valence_edge_eV": 5.14, "share_on_the_guest": 0.61}, "film's_strain_energy_eV": 0.41, "atoms_within_3.6_Å_of_the_guest_xyz": "O 1.89 -0.85 1.07; O -1.19 -2.09 -0.51; O -1.12 -1.36 1.91; H -0.71 -2.68 -1.11; H 2.01 -1.71 1.52; O 2.86 1.14 -0.20; O 0.07 3.03 -1.01; O -1.86 2.56 0.61; Si -1.66 -2.60 0.97; Si 3.34 -0.13 0.69; O -3.14 1.04 -1.23; Si -0.57 3.53 0.39"}, "highest_top": {"distance_from_the_lowest_site_Å": 5.7, "film's_bonds_changed_since_then": "none", "neighbours_Å": "O 2.25, O 2.34", "guest's_Bader_charge_e": 0.86, "cell's_moment_μB": 0, "highest_filled_level": {"over_the_film's_valence_edge_eV": 0.12, "share_on_the_guest": 0.51}, "lowest_empty_level": {"over_the_film's_valence_edge_eV": 4.72, "share_on_the_guest": 0.62}, "film's_strain_energy_eV": 0.56, "atoms_within_3.6_Å_of_the_guest_xyz": "O -0.22 -1.69 -1.47; O -0.08 2.34 0.04; O 1.40 1.43 1.94; O 1.31 -1.15 2.18; Si 0.94 0.24 2.94; Si -1.65 -1.40 -2.23; O 2.27 0.86 -1.95; O -1.62 0.15 -2.67; Si 1.12 2.78 1.10; O 0.52 -3.13 0.58; O -0.67 0.27 3.23; Si 0.50 -3.13 -1.04; H 1.99 1.78 -2.10; Si -1.53 3.03 -0.35; O -2.84 -1.57 -1.14; Si 0.95 -2.74 2.10"}, "hops": [{"top_eV": 0.83, "top_is": "the highest point of a pull or a band, as no saddle converged", "neighbours_at_the_top_Å": "O 2.42, O 2.42", "next_site_eV": 0.54, "neighbours_there_Å": "O 2.24", "guest_moves_Å": 3.0, "film's_largest_move_Å": 1.9}, {"top_eV": 0.83, "top_is": "the highest point of a pull or a band, as no saddle converged", "neighbours_at_the_top_Å": "O 2.25", "next_site_eV": 0.26, "neighbours_there_Å": "O 2.18, O 2.36", "guest_moves_Å": 0.6, "film's_largest_move_Å": 2.1}, {"top_eV": 1.18, "neighbours_at_the_top_Å": "O 2.25, O 2.34", "next_site_eV": 0.2, "neighbours_there_Å": "O 2.27, O 2.42", "guest_moves_Å": 7.2, "film's_largest_move_Å": 1.7, "lesser_sites_passed": 4}, {"top_eV": 0.5, "neighbours_at_the_top_Å": "O 2.21", "next_site_eV": 0.21, "neighbours_there_Å": "none (the nearest is O at 2.54)", "guest_moves_Å": 4.0, "film's_largest_move_Å": 0.9}], "film's_bonds_changed_at_the_end": "none", "lasting_change_in_the_film_eV": -0.05}}}, "doubts": ["Some of these results are doubtful; see the notes after them."], "notes_on_the_results": {"doubts": ["In the single step over the highest top in cell 1, one of the film's atoms moves 2.3 Å, and the guest only 0.3 Å. That may be what frees the guest, or a lower chain may avoid it."]}, "run_times": ["further relaxations at one charge, in r²SCAN at the searches' cutoff, in our DFT code, 3 runs (118 atoms): 936 to 2,653 s each on 8 vCPUs (Intel Xeon).", "a stretch of the search for hops, in r²SCAN at the searches' cutoff, in our DFT code, 7 runs (118 atoms): 1,988 to 7,783 s each on 16 vCPUs (AMD EPYC, Intel Xeon).", "searches for saddles and their ends with a learned potential, and not DFT, 2 runs (118 atoms): 405 to 453 s each on one shared H100.", "saddles from proposed paths, in r²SCAN at the searches' cutoff, in our DFT code (118 atoms): 1,260 s on 8 vCPUs (AMD EPYC).", "bands that could complete a lower chain, in r²SCAN at the searches' cutoff, in our DFT code (118 atoms): 65 s on one H100.", "single points in r²SCAN, with the search for lower states, in our DFT code, 11 runs (117 to 118 atoms): 63 to 968 s each on 8 vCPUs (AMD EPYC, AMD EPYC 9755, Intel Xeon).", "single points in r²SCAN, then r²SCAN+rVV10, then PBEsol, with the search for lower states, in our DFT code, 7 runs (118 atoms): 57 to 135 s each on 8 vCPUs (AMD EPYC, Intel Xeon).", "single points in HSE06, then DD-PBE0, with the search for lower states, in our DFT code, 7 runs (118 atoms): 15 to 32 s each on one H100.", "relaxations of the film with the guest taken out, in r²SCAN at the searches' cutoff, in our DFT code, 3 runs (117 atoms): 227 to 266 s each on 4 vCPUs (AMD EPYC)."]}